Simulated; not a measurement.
{"formula": "BaAg2O3", "space_group": "Pmmn", "property": "orbital make-up of the electronic states", "method": {"name": "r²SCAN, with Löwdin's projections of the states", "program": "our DFT code", "known_error": "In our tests on 61 crystals, our DFT code and VASP agreed within 0.05 eV on a centre and 1 point on a share nine times in ten, but another choice of orbitals often changes a share by 10 to 60% of itself, and typically moves a centre by 0.1 eV, or by 0.3 for an early metal's d and 0.7 for a metal's p."}, "notes": ["Our DFT code projects the states on free atoms' orbitals, made orthogonal by Löwdin's method, and our own script averages over energy, so counts and shares are approximate.", "A shell's centre is the mean energy of the middle 80% of its filled states, over all its element's atoms, and its marks are the means around their 10% and 90% points. Its count includes its share of the bonds, so a formally empty shell has one too.", "What a shell has below the lowest energy that is counted, as in the 2s bands of N, O and F, is left out, so its count can be short.", "Energies are from the Fermi level, and states are counted down to −12 eV, or −17 for Ba 5p. A shell may have gaps between its marks, so its centre is a mean and needn't be a level. Weight in a distant band can pull a mark far out, and the centre too.", "Densities of states are of both spins, and are converged to about 5%, except beside narrow peaks and in dips. Those at the Fermi level are averaged over about 0.1 eV, so beside a steep edge they take in its tail.", "The rest of the states lies in shells that aren't named, such as most elements' outer s, or in no orbital, as between the atoms. Most metals' empty p shells aren't projected on, so their neighbours' counts and shares take in part of that weight.", "The empty d shell of Ba is projected on for the shares, and not for the counts.", "The d shell of Ba is wide enough to take in part of the neighbours' states, so its weight at the Fermi level can be too high.", "These states are calculated without spin–orbit coupling, which would split Ba 5p."], "caution": "The crystal's structure or ground state is in some doubt; see the notes after the results.", "values": {"filled_shells": {"Ag 4d": {"electrons_per_atom": 9.4, "centre_eV": -4.13, "lower_mark_eV": -5.8, "upper_mark_eV": -1.8}, "Ba 5p": {"electrons_per_atom": 5.9, "centre_eV": -11.75, "lower_mark_eV": -12.0, "upper_mark_eV": -10.7}, "O 2p": {"electrons_per_atom": 5.1, "centre_eV": -3.08, "lower_mark_eV": -5.9, "upper_mark_eV": -1.3}}, "states_at_the_fermi_level_per_eV_per_atom": 0.25, "mean_states_per_eV_per_atom_in_ranges_from_the_fermi_level": {"−1.5 to 0 eV": 0.47, "−0.3 to 0 eV": 0.23, "0 to 0.3 eV": 0.3, "0 to 1.5 eV": 0.22}, "shares_at_the_fermi_level_percent": {"O 2p": 53, "Ag 4d": 38, "Ba 5d": 2, "the rest": 7}, "states_at_the_fermi_level_per_eV_per_atom_of_its_element": {"Ag 4d": 0.28, "Ba 5d": 0.026, "O 2p": 0.27}}, "structure": {"origin_choice": 2, "cell": {"a": 4.383, "b": 12.164, "c": 3.841}, "sites": [["Ag", "4e", 0.25, 0.5846, 0.0676], ["Ba", "2a", 0.25, 0.25, 0.4161], ["O", "2b", 0.25, 0.75, 0.2016], ["O", "4e", 0.25, 0.0831, 0.9424]], "relaxed_in": "r²SCAN", "starting_structure": "a calculated one from the Alexandria database"}, "ground_state": {"method": "r²SCAN", "program": "our DFT code", "energy_above_hull_meV_per_atom": 74, "magnetic_order": "none"}, "notes_on_the_results": {"notes": ["Within 1.5 eV of the Fermi level the density of states, per eV and atom and averaged over about 0.1 eV, is highest (1.57) at the lower end of that range. Within 1.5 eV of the Fermi level it is lowest (0.037) at the upper end of that range.", "The remaining notes are on the crystal's structure and ground state.", "The crystal's relaxation moved far from the starting structure.", "By the formula's charges, there are holes on its Ag or its anions, which r²SCAN may spread too far. So the real crystal may have moments or a gap, as most other salts with such holes do in our calculations."]}, "run_times": {"this_property": ["Our DFT code, r²SCAN single point with density of states, 2 runs (12 atoms, 216 k-points, 1,530-point k-mesh for the density of states): 25 to 27 s each on 16 vCPUs (AMD EPYC).", "Of these, the runs added for the analysis of the shells (methods run: r²SCAN) used 7.2 vCPU-minutes.", "Of these, the runs added for the analysis of the Fermi level (methods run: r²SCAN) used 6.7 vCPU-minutes.", "A calculation may also rest on runs that weren't added for it."]}}